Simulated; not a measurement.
{"formula": "LaSiAs3", "space_group": "Pna2_1", "property": "surface energy and band edges", "of": {"face": "(1 1 0)", "termination": "La, with LaAs at 0.19 Å beneath it as cut"}, "method": {"name": "r²SCAN on a slab, with HSE06 for the band edges that are marked so", "program": "dft", "known_error": "In our tests on ten faces, ionisation energies were on average 0.4 eV off in HSE06 and 0.8 in r²SCAN, and up to 1.1 and 1.7 too low (MgO), and seven faces' affinities 0.3 and 0.4 eV off on average, and up to 0.9 and 1.2; the surface energy is untested."}, "notes": ["The cut breaks 9.8 La–As (3.12 to 3.41 Å) and 2.4 Si–As (2.34 Å) bonds per nm², for the two new faces together.", "The slab is bare and stoichiometric. A learned potential (PET-OMat) chose its cut and starting positions, from which r²SCAN relaxed it, with its middle held. A reconstruction may have been missed."], "caution": "Some of these results are doubtful; see the notes after them.", "structure": {"cell": {"a": 6.126, "b": 26.546, "c": 5.998}, "sites": [["La", "4a", 0.0185, 0.091, 0.0006], ["La", "4a", 0.0192, 0.4026, 0.5], ["Si", "4a", 0.0642, 0.7942, 0.0808], ["Si", "4a", 0.1101, 0.2916, 0.0789], ["As", "4a", 0.0128, 0.3736, 0.998], ["As", "4a", 0.0234, 0.7888, 0.4718], ["As", "4a", 0.0227, 0.1233, 0.4979], ["As", "4a", 0.0714, 0.2851, 0.4704], ["As", "4a", 0.1993, 0.5021, 0.2139], ["As", "4a", 0.2011, 0.5021, 0.7936]], "relaxed_in": "r²SCAN", "starting_structure": "a calculated one from the Materials Project", "slab": {"atoms": 120, "thickness_A": 17.9, "surface_cell": {"a": 6.0, "b": 27.24, "gamma": 90.0}}}, "values": {"surface_energy_J_per_m2": 0.58, "ionisation_energy_eV": 4.27, "electron_affinity_eV": 4.14, "ionisation_energy_hse06_eV": 4.39, "electron_affinity_hse06_eV": 4.03, "gap_at_face_eV": 0.13, "tensile_surface_stress_averaged_over_directions_N_per_m": 0.8, "outer_atoms_move_out_from_slab_middle_A": {"La": -0.42}}, "ground_state": {"method": "r²SCAN", "program": "dft", "energy_above_hull_meV_per_atom": 5, "magnetic_order": "none"}, "notes_on_the_results": {"notes": ["Another cut of this face, which the learned potential puts about as low or lower, wasn't calculated to the end or failed a check.", "The remaining notes are on the crystal's structure and ground state.", "Learned potentials relaxed some other structures of this formula and put them higher, and DFT didn't calculate them, so one may still be lower.", "In r²SCAN, a gap as narrow as this crystal's is often half the real one, or less."]}, "run_times": {"this_property": ["The learned potential PET-OMat, first guess at the structure, which DFT may not use (40 atoms): 14 s on 4 vCPUs (AMD EPYC).", "The learned potential PET-OMat, screening and relaxations of candidate slabs, 3 runs (at most 128 atoms): from 2.0 min (1 face) to 6.2 min (12 faces) on 16 vCPUs (AMD EPYC), summing to 11 min.", "r²SCAN relaxation in a fixed cell, 9 runs (cell with vacuum): from 54 s (40 atoms, 16 k-points, 6 steps) to 6.1 min (120 atoms, 14 k-points, 4 steps) on 16 vCPUs (AMD EPYC), summing to 23 min.", "r²SCAN single point, 15 runs: from 17 s (40 atoms, 9 k-points, cell with vacuum) to 9.5 min (120 atoms, 30 k-points, cell with vacuum) on 16 vCPUs (AMD EPYC), summing to 29 min.", "r²SCAN single point with band energies, 4 runs: from 24 s (40 atoms, 25 k-points, bands at 1 k-point) to 8.1 min (120 atoms, 10 k-points, bands at 13 k-points, cell with vacuum) on 16 vCPUs (AMD EPYC), summing to 14 min.", "HSE06 single point with band energies, 3 runs (40 atoms, 9 k-points): from 94 s (bands at 4 k-points) to 2.9 min (bands at 12 k-points) on 32 vCPUs (AMD EPYC), summing to 6.8 min.", "HSE06 single point, 3 runs (cell with vacuum): from 2.3 min (40 atoms, 9 k-points) to 9.8 min (80 atoms, 4 k-points) on 16 vCPUs (AMD EPYC), summing to 19 min.", "Together these used 29 vCPU-hours.", "These runs were for 5 cuts of its faces together."]}}